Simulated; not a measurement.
{"formula": "Ba2Ag2F7", "space_group": "C2/m", "property": "lattice thermal conductivity", "of": {"temperature_K": 300}, "method": {"name": "harmonic phonons by finite displacements in r²SCAN", "program": "Our DFT code for the forces and phonopy 4.13 for the interpolation, with our own scripts for the force constants and sums", "known_error": "In our tests of r²SCAN, 11 of 136 crystals with a measured structure had an imaginary mode, and in 7 crystals whose lowest mode was at 20i to 73i cm⁻¹, VASP's lay within 9 cm⁻¹ of it."}, "notes": ["Wavevectors q are in the reciprocal axes of the conventional cell.", "The remaining notes are on the crystal's structure and ground state.", "r²SCAN can choose the wrong magnetic order, or give one to a crystal that really has none."], "caution": "Some of these results are doubtful; see the notes after them.", "structure": {"cell": {"a": 8.123, "b": 8.513, "c": 5.497, "beta": 97.59}, "sites": [["Ag", "4g", 0, 0.2642, 0], ["Ba", "4i", 0.2408, 0, 0.4201], ["F", "2a", 0, 0, 0], ["F", "4i", 0.4817, 0, 0.7593], ["F", "8j", 0.1722, 0.2224, 0.7292]], "relaxed_in": "r²SCAN", "starting_structure": "a calculated one from the Alexandria database"}, "values": {"conductivity_W_per_m_K": null}, "ground_state": {"method": "r²SCAN", "program": "our DFT code", "energy_above_hull_meV_per_atom": 106, "magnetic_order": "ferromagnetic", "kind_of_order_is_decided_in_this_method": false}, "notes_on_the_results": {"notes": ["No conductivity was calculated, since the Boltzmann equation needs every phonon to be real.", "There are imaginary modes at 4 of the 6 wavevectors that were calculated. The lowest calculated mode is 39i cm⁻¹ at q = (0, 0, 1/2). It has 94% of its kinetic energy on F. F moves furthest. So the crystal would distort at 0 K, unless zero-point motion prevents it. Heat can make such a structure stable, which harmonic phonons can't show.", "The remaining notes are on the crystal's structure and ground state.", "The magnetic order is undecided, since the lowest states are too close to rank with confidence.", "The gap depends on the order: in r²SCAN and on the same k-points, another state, with opposed spins and no net moment, has a gap that is 0.05 eV wider.", "Without a U, the gap in r²SCAN of a compound with moments on an open d shell can be several times too narrow."]}, "run_times": {"this_property": ["Our DFT code, r²SCAN single point, 92 runs (spin-polarised): from 21 s (11 atoms, 360 k-points) to 3.7 min (22 atoms, 180 k-points) on 16 vCPUs, summing to 2.2 h.", "Our DFT code, PBEsol+U single point, 5 runs (11 atoms, spin-polarised): from 7 s (30 k-points, light settings) to 37 s (240 k-points) on 4 vCPUs (Intel Xeon), summing to 75 s.", "Our DFT code, PBEsol+U single point (11 atoms, 256 k-points, spin-polarised): 6 s on 16 vCPUs (AMD EPYC).", "Our DFT code, PBEsol+U search for the lowest filling of the orbitals, 2 runs (11 atoms, 18 k-points, spin-polarised, light settings): 10 to 75 s each on 4 vCPUs (Intel Xeon).", "Our DFT code, PBEsol+U relaxation (11 atoms, 96 k-points, spin-polarised, 6 steps): 11 s on 16 vCPUs (Intel Xeon).", "Our DFT code, PBEsol+U single point with band energies, 3 runs (11 atoms, 240 k-points, spin-polarised): from 6 s (bands at 10 k-points) to 27 s (bands at 205 k-points) on 16 vCPUs, summing to 47 s.", "Our DFT code, PBEsol+U DFPT permittivity and Born charges with their ground state (11 atoms, 240 k-points, further k-points of its own for the field's response, spin-polarised): 40 s on 16 vCPUs (AMD EPYC).", "phonopy, phonon spectrum and thermal properties from given force constants (11 atoms): 3 s on 4 vCPUs (AMD EPYC).", "phonopy, phonon density of states from given force constants (11 atoms): 2 s on 4 vCPUs (AMD EPYC).", "Together these used 36 vCPU-hours."]}}